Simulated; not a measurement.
{"formula": "Rb2USi4O12", "space_group": "P-1", "property": "elastic stiffness", "method": {"name": "r²SCAN, from the stresses under strains of about 1% with the atoms relaxed, at 0 K", "program": "dft", "known_error": "In our tests of r²SCAN on semiconductors and insulators without moments, the bulk modulus was typically 6% from the measured one (167 crystals), and the shear modulus 4%, mostly too high (57)."}, "notes": ["The constants are the independent ones, in Voigt's notation, with x along a and y in the plane of a and b.", "The first three moduli are a polycrystal's, as Hill's means of Reuss's and Voigt's bounds, and they give the sound speeds and the Debye temperature. The hydrostatic bulk modulus is a single crystal's, in the limit of zero pressure. The minimum conductivity is Cahill's estimate of what vibrations alone would carry in the same solid fully disordered, at high temperature, and isn't the crystal's.", "An elastically stable crystal can still have unstable vibrations.", "The values leave out spin–orbit coupling.", "The remaining notes are on the crystal's structure and ground state.", "Where empty 5f levels set the gap, that in r²SCAN can be far narrower than a hybrid functional's, and we haven't tested it against measurement.", "With spin–orbit coupling a gap in r²SCAN is usually too narrow, so it needn't be nearer the real one than the gap without."], "caution": "Some of these results are doubtful; see the notes after them.", "structure": {"cell": {"a": 6.826, "b": 8.348, "c": 11.243, "alpha": 72.92, "beta": 88.63, "gamma": 77.51}, "sites": [["Rb", "2i", 0.1788, 0.2302, 0.3538], ["Rb", "2i", 0.199, 0.1859, 0.993], ["U", "2i", 0.3214, 0.7853, 0.8278], ["Si", "2i", 0.0327, 0.8211, 0.289], ["Si", "2i", 0.2995, 0.7442, 0.5174], ["Si", "2i", 0.3233, 0.3636, 0.6232], ["Si", "2i", 0.3819, 0.6313, 0.1689], ["O", "2i", 0.0536, 0.0083, 0.8208], ["O", "2i", 0.148, 0.2597, 0.6377], ["O", "2i", 0.1408, 0.6462, 0.8598], ["O", "2i", 0.1639, 0.8611, 0.3922], ["O", "2i", 0.1693, 0.6723, 0.2373], ["O", "2i", 0.2189, 0.5661, 0.5674], ["O", "2i", 0.2764, 0.8441, 0.6187], ["O", "2i", 0.3718, 0.758, 0.0299], ["O", "2i", 0.4266, 0.4309, 0.1788], ["O", "2i", 0.4423, 0.3277, 0.7532], ["O", "2i", 0.4675, 0.3058, 0.5193], ["O", "2i", 0.496, 0.0783, 0.2023]], "relaxed_in": "r²SCAN", "starting_structure": "a measured one from the Crystallography Open Database"}, "values": {"bulk_modulus_GPa": 34.5, "shear_modulus_GPa": 21.8, "young_modulus_GPa": 54.0, "poisson_ratio": 0.24, "elastically_stable": true, "elastic_constants_GPa": {"C11": 77.1, "C12": 25.1, "C13": 25.4, "C22": 44.5, "C23": 20.8, "C33": 103, "C44": 21.3, "C55": 32.3, "C66": 22.7, "C14": 0.1, "C15": -6.6, "C16": -9.1, "C24": -6.0, "C25": 1.4, "C26": -16.2, "C34": 12.9, "C35": 15.3, "C36": -5.8, "C45": -0.7, "C46": 1.7, "C56": -3.5}, "density_g_per_cm3": 3.97, "hydrostatic_bulk_modulus_GPa": 28.3, "bulk_modulus_bounds_GPa": [28.3, 40.7], "shear_modulus_bounds_GPa": [18.1, 25.4], "universal_anisotropy_index": 2.5, "bulk_over_shear_modulus": 1.59, "young_moduli_along_x_y_z_GPa": [57.8, 24.7, 69.5], "linear_compressibilities_along_x_y_z_per_TPa": [6.0, 25.5, 3.8], "longitudinal_sound_speed_km_per_s": 4.0, "transverse_sound_speed_km_per_s": 2.34, "mean_sound_speed_km_per_s": 2.6, "debye_temperature_K": 309, "minimum_lattice_thermal_conductivity_W_per_m_K": 0.77}, "ground_state": {"method": "r²SCAN", "program": "dft", "energy_above_hull_meV_per_atom": 0, "magnetic_order": "none"}, "notes_on_the_results": {"notes": ["The crystal is so anisotropic that its polycrystal's moduli are only a rough guide."]}, "run_times": {"this_property": ["r²SCAN relaxation in a fixed cell for the elastic constants, 13 runs (38 atoms, 36 k-points): from 50 s to 1.9 min (both of those: 6 steps) on 16 vCPUs (Intel Xeon), summing to 17 min."]}}